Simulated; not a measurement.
{"formula": "BaWO4", "space_group": "I4_1/a", "property": "an insulator's band gap by Slater's half-occupation idea, a semilocal stand-in for GW", "method": {"name": "the DFT-1/2 method, starting from the crystal as relaxed in r²SCAN", "program": "VASP 6.6.1; Quantum ESPRESSO 7.5 for the free atoms' tabulated potentials", "run_in": "PBEsol-1/2", "in_general": "Ferreira, Marques and Teles's method (2008) adds to PBEsol the change in an atom's potential on losing half an electron, cut off to give the widest gap. It is self-consistent, without spin–orbit coupling. Quantum ESPRESSO's atomic code gives that change in the potential, and VASP the levels. Our own scripts trim the change, add it to the PAW data, choose the shells and radii, and find the band edges.", "caveats": ["Its base functional and its rule for d shells were kept here partly because the alternatives overshot measured gaps further, and this crystal may have been among those compared."]}, "structure": {"origin_choice": 2, "cell": {"a": 5.644, "c": 12.687}, "sites": [["Ba", "4a", 0, 0.25, 0.125], ["W", "4b", 0, 0.25, 0.625], ["O", "16f", 0.125, 0.0196, 0.7036]], "relaxed_in": "r²SCAN", "starting_structure": "a calculated one from the Materials Project"}, "values": {"band_gap_in_PBEsol-1/2_in_eV": 6.19, "excess_of_the_least_direct_gap_over_the_band_gap_in_PBEsol-1/2_in_eV": 0}, "notes_on_the_results": {"notes": ["Band gap in PBEsol-1/2, by VASP, on the structure that r²SCAN gave: 6.19 eV, direct, at Γ.", "In plain PBEsol, the valence top's projection on the atoms' orbitals is 97% O p. Half an electron was taken from O 2p.", "The radius was scanned on a coarser k-mesh, where plain PBEsol gives a gap of 4.76 eV. With O 2p's potential cut off at 1.24, 1.45 and 1.70 Å, the gap is 6.11, 6.18 and 5.79 eV, so 1.37 Å was taken, at the peak of a curve through those.", "With the correction, the projection is 97% O p at the valence top, and 73% W d and 22% O p at the conduction bottom.", "Band gap in r²SCAN itself, by our DFT code in the ground state: 5.25 eV, indirect, from Γ to the zone-boundary point k = (0, 0, 1). Here k is in the reciprocal axes of the conventional cell."]}, "run_times": {"this_calculation": ["VASP, PBEsol-1/2 ground state and band-edge search, with the coarser runs that choose the correction (12 atoms, 4×4×4 k-mesh): 2.8 min on 16 vCPUs (Intel Xeon)."]}}